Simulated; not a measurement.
{"formula": "TlMn2In2Cl7", "space_group": "C2/m", "property": "refractive index and optical absorption", "method": {"name": "r²SCAN+U+rVV10 by independent particles, moved to HSE06's gap, without excitons, local fields, phonons or spin–orbit coupling", "program": "dft", "known_error": "We have no test on magnets, and in our tests on 54 other crystals with direct gaps over 1.2 eV, it missed the refractive index measured below the gap by 3% on average."}, "notes": ["In a magnet one shift for all transitions is crude, and those within an ion's own shell, which colour many such crystals, are missing. If p, d or f levels of Tl form a band edge, spin–orbit coupling mixes them, which can brighten a weak or forbidden transition, though not one that parity forbids, and can shrink the spread between polarisations.", "Spin–orbit coupling, which is left out, narrows the band gap by an estimated 0.13 eV, and may move the onsets by as much.", "The onsets share the error of HSE06's gap. In our tests on 44 magnetic insulators of 3d metals, HSE06 missed the measured gap, mostly an edge of absorption, by 0.7 eV on average, and was usually too wide.", "The remaining notes are on the crystal's structure and ground state.", "In our tests on five chlorides and bromides, the gap in r²SCAN with a U was up to 1.5 eV too narrow.", "With spin–orbit coupling a gap in r²SCAN+U+rVV10 is usually too narrow, so it needn't be nearer the real one than the gap without.", "r²SCAN+U+rVV10 can choose the wrong magnetic order, or give one to a crystal that really has none."], "values": {"refractive_index_at_long_wavelengths": 2.02, "electronic_permittivity": 4.09, "refractive_index_at_589_nm": 2.09, "refractive_index_at_589_nm_by_polarisation": {"along b": 2.08, "nearly perpendicular to the bc plane": 2.09, "at 7° from c": 2.11}, "birefringence_at_long_wavelengths": 0.024, "birefringence_at_589_nm": 0.027, "abbe_number": 20, "onset_of_direct_absorption_at_1_per_μm_eV": 4.08, "onset_above_band_gap_eV": 0.1, "onset_of_direct_absorption_at_10_per_μm_eV": 4.4, "direct_absorption_at_589_nm_per_μm": 0, "efficiency_of_an_ideal_solar_cell_0.5_μm_thick_by_direct_absorption_percent": 0.0}, "structure": {"cell": {"a": 7.075, "b": 7.049, "c": 13.051, "beta": 101.67}, "sites": [["Tl", "2a", 0, 0, 0], ["Mn", "4i", 0.4229, 0, 0.8021], ["In", "4i", 0.1902, 0, 0.3687], ["Cl", "2b", 0, 0.5, 0], ["Cl", "4i", 0.3711, 0, 0.6086], ["Cl", "8j", 0.181, 0.2521, 0.8091]], "relaxed_in": "r²SCAN+U+rVV10 (U = 1.7 eV on Mn)", "starting_structure": "a calculated one from the Alexandria database"}, "ground_state": {"method": "r²SCAN+U+rVV10", "program": "dft", "energy_above_hull_meV_per_atom": 30, "magnetic_order": "antiferromagnetic"}, "notes_on_the_results": {"notes": ["Every transition is moved up by 0.58 eV, which makes the least direct gap 3.98 eV, as in HSE06. That is also its band gap.", "The transition across r²SCAN+U+rVV10's least direct gap is forbidden or nearly so: its Kane energy 2|p|²/m is under 0.01 eV. The first transition at that point whose mean Kane energy is 1 eV or more lies 0.14 eV higher.", "Some polarisation reaches 1 per μm at 4.05 eV, and at 4.27 eV all of them do, a spread of 0.23 eV. The first polarisation lies along b and the last at 26° from c, 90° apart.", "Up to 11 eV, the mean ε₂, smoothed by 0.1 eV, has a peak of 7.7 at 6.6 eV."]}, "run_times": {"this_property": ["HSE06 single point with band energies (24 atoms, 9 k-points, bands at 6 k-points, spin-polarised): 74 s on 16 vCPUs (Intel Xeon).", "r²SCAN+U+rVV10 single point with independent-particle optics (24 atoms, 72 k-points, 253 bands, k·p interpolation between the k-points, spin-polarised): 83 s on 16 vCPUs (AMD EPYC).", "r²SCAN+U+rVV10 single point with independent-particle optics (24 atoms, 72 k-points, 1 k-point for the optics, 70 empty bands, spin-polarised): 2.1 min on 16 vCPUs (Intel Xeon).", "Together these used 76 vCPU-minutes."]}}